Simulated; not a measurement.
{"formula": "Y5CoAg4", "space_group": "P4/mmm", "property": "magnetic moments under pressure", "method": {"name": "r²SCAN, from cells of slightly less and more volume with the shape and atoms relaxed, at 0 K", "program": "dft", "known_error": "In our tests of r²SCAN on three strongly magnetic metals, the net moment's fall with pressure was within 12% of the measured one in two of them, but three times too small in YFe₂, and in 29 crystals whose d ln m/d ln V was 1 or more, another meta-GGA found no magnetic order in half, and typically differed by a factor of two in the rest."}, "notes": ["The remaining notes are on the crystal's structure and ground state.", "r²SCAN puts the magnetic metals Cr, Fe and Co too low in energy beside many of their compounds, so one that has been made can seem unstable, most of all where that element is among its competing phases.", "r²SCAN can give a metal moments that are too large, or that the real one lacks, and can choose the wrong order."], "caution": "The crystal's structure or ground state is in some doubt; see the notes after the results.", "values": {"log_moment_slope_with_log_volume": 0.9, "hydrostatic_bulk_modulus_GPa": 71.8}, "structure": {"cell": {"a": 3.559, "c": 18.155}, "sites": [["Y", "1a", 0, 0, 0], ["Y", "2g", 0, 0, 0.2039], ["Y", "2g", 0, 0, 0.4101], ["Co", "1d", 0.5, 0.5, 0.5], ["Ag", "2h", 0.5, 0.5, 0.1016], ["Ag", "2h", 0.5, 0.5, 0.3067]], "relaxed_in": "r²SCAN", "starting_structure": "a calculated one from the Alexandria database"}, "ground_state": {"method": "r²SCAN", "program": "dft", "energy_above_hull_meV_per_atom": 5, "magnetic_order": "antiferromagnetic", "kind_of_order_is_decided_in_this_method": false}, "notes_on_the_results": {"notes": ["With 2% less and more volume (steps of 0.02 in ln V), and the shape and atoms relaxed, in the same magnetic order, the pressure changes by +1.50 and −1.37 GPa, which is a bulk modulus of 71.8 GPa. Each 1% of volume changes a by 0.36% and c by 0.29%.", "The integral of the spin density's size, which is 0.27 μB per atom, changes by −1.88% when squeezed and by +1.74% when stretched, so d ln m/d ln V is 0.90.", "The remaining notes are on the crystal's structure and ground state.", "The magnetic order is undecided, since the lowest states are too close to rank with confidence."]}, "run_times": {"this_property": ["r²SCAN relaxation in a fixed cell, 5 runs (20 atoms, 196 k-points, spin-polarised): from 52 s (2 steps) to 1.9 min (3 steps) on 16 vCPUs (AMD EPYC), summing to 6.5 min."]}}